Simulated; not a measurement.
{"formula": "Y6CoS4", "space_group": "Cmcm", "property": "magnetic moments under pressure", "method": {"name": "r²SCAN, from cells of slightly less and more volume with the shape and atoms relaxed, at 0 K", "program": "dft", "known_error": "In our tests of r²SCAN on three strongly magnetic metals, the net moment's fall with pressure was within 12% of the measured one in two of them, but three times too small in YFe₂, and in 29 crystals whose d ln m/d ln V was 1 or more, another meta-GGA found no magnetic order in half, and typically differed by a factor of two in the rest."}, "notes": ["The remaining notes are on the crystal's structure and ground state.", "r²SCAN can give a metal moments that are too large, or that the real one lacks, and can choose the wrong order."], "caution": "Some of these results are doubtful; see the notes after them.", "structure": {"cell": {"a": 3.84, "b": 12.886, "c": 20.125}, "sites": [["Y", "4a", 0, 0, 0], ["Y", "4c", 0, 0.1719, 0.25], ["Y", "8f", 0, 0.2723, 0.5898], ["Y", "8f", 0, 0.4433, 0.1668], ["Co", "4c", 0, 0.8333, 0.25], ["S", "8f", 0, 0.0859, 0.1232], ["S", "8f", 0, 0.3598, 0.0384]], "relaxed_in": "r²SCAN", "starting_structure": "a guess, made by putting other elements into another crystal's structure, and relaxing or resizing it with learned potentials"}, "values": {"log_moment_slope_with_log_volume": 1.14, "hydrostatic_bulk_modulus_GPa": 81.5}, "ground_state": {"method": "r²SCAN", "program": "dft", "energy_above_hull_meV_per_atom": 0, "magnetic_order": "ferromagnetic", "kind_of_order_is_decided_in_this_method": false}, "notes_on_the_results": {"notes": ["With 2% less and more volume (steps of 0.02 in ln V), and the shape and atoms relaxed, in the same magnetic order, the pressure changes by +1.70 and −1.56 GPa, which is a bulk modulus of 81.5 GPa. Each 1% of volume changes a by 0.34%, b by 0.32% and c by 0.34%.", "The integral of the spin density's size, which is 0.26 μB per atom, changes by −2.38% when squeezed and by +2.17% when stretched, so d ln m/d ln V is 1.14. The net moment changes by −0.020 and +0.023 μB per formula unit.", "Its elastic constants didn't settle whether the structure is mechanically stable, and these results are for it with its symmetry kept.", "The remaining notes are on the crystal's structure and ground state.", "The magnetic order is undecided, since the lowest states are too close to rank with confidence."]}, "run_times": {"this_property": ["r²SCAN relaxation in a fixed cell, 6 runs (22 atoms, 216 k-points, spin-polarised): from 67 s to 5.0 min (both of those: 3 steps) on 16 vCPUs, summing to 17 min."]}}